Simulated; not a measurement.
{"formula": "Ru2MnGa", "space_group": "P4/mmm", "property": "optical response and colour of a metal", "method": {"name": "r²SCAN", "program": "dft", "known_error": "In our tests on 21 metals, its reflectance near 633 nm missed the measured one by 4 percentage points in the median, but by 19 to 28 in copper, TiN and AuAl₂, and in an earlier test by 38 in VN."}, "notes": ["The spectrum is that of independent particles, without local fields or spin–orbit coupling. The free electrons' damping isn't calculated, but taken as 0.1 eV. The transitions between bands are smeared by 0.1 eV, and their lifetimes, which would smooth peaks and dips, are left out.", "A reflectance is a flat surface's at normal incidence, and the colour is that of its mirror reflection in daylight. They and ε are means over polarisations. The film is free-standing and has that mean ε, and the sunlight is AM1.5G. The sphere is far smaller than the wavelength, and a value for a range is a mean over photon energy. The dip is the lowest clear local minimum from 390 to 750 nm, and its place is only rough.", "These are the figures of the magnetic order that is given, and can change much with that order. The plasma energy and colour can be far off if the moments are false.", "The lowest plasmon is taken as the first energy at which ε₁ rises through zero with an ε₂ under 2, or under 5 if that zero is sharp. The strongest peak of energy loss can lie far higher. Over 8 eV ε₁ often grazes zero, so the plasmon can be many eV wide, and another zero could have counted. Its energy hasn't been tested against measurement.", "The remaining notes are on the crystal's structure and ground state.", "r²SCAN can give a metal moments that are too large, or that the real one lacks, and can choose the wrong order."], "structure": {"cell": {"a": 4.223, "c": 3.002}, "sites": [["Ru", "2e", 0, 0.5, 0.5], ["Mn", "1a", 0, 0, 0], ["Ga", "1c", 0.5, 0.5, 0]], "relaxed_in": "r²SCAN", "starting_structure": "a calculated one from the Open Quantum Materials Database"}, "values": {"unscreened_plasma_energy_of_free_electrons_eV": 4.83, "least_unscreened_plasma_energy_over_polarisations_eV": 4.67, "polarisation_of_plasmon_and_onset": "none, as they are those of the mean ε", "lowest_plasmon_eV": 19.79, "interband_onset_eV": null, "reflectance_percent": {"450 nm": 52, "550 nm": 50, "633 nm": 52, "650 nm": 54}, "permittivity_at_633_nm": {"ε1": 0.24, "ε2": 18}, "dip_in_reflectance": {"wavelength_nm": 510, "reflectance_percent": 49}, "interband_ε2": {"0.5 eV": 53, "0.75 eV": 34, "1 eV": 31, "1.25 eV": 36, "1.5 eV": 29, "2 eV": 18, "3 eV": 21, "5 eV": 8.2}, "colour_CIELAB": {"L*": 76, "a*": 2, "b*": -2, "C*": 2}, "sunlight_absorbed_by_an_opaque_piece_percent": 41, "daylight_through_a_10_nm_film_percent": 23, "width_of_hyperbolic_range_eV": 0.0, "absorption_of_a_small_sphere_in_water_um2_per_um3": {"400 to 700 nm": 11, "700 to 1350 nm": 4.8}, "mean_interband_ε2_from_800_to_2500_nm": 35}, "ground_state": {"method": "r²SCAN", "program": "dft", "energy_above_hull_meV_per_atom": 48, "magnetic_order": "antiferromagnetic"}, "notes_on_the_results": {"notes": ["The free electrons' plasma energy is 4.83 eV (4.7 across c and 5.1 along c). The mean ε₁ first rises through zero at 1.05 eV, but with an ε₂ of 34 that is too damped to count as a plasmon. The lowest zero that is sharp, or has little loss, is the plasmon at 19.79 eV. By axis, the lowest plasmons are: none under 8 eV (a zero at 1.06 eV is too damped) across c and 6.27 eV (a zero at 1.02 eV is too damped) along c.", "Up to 8 eV, the mean ε₂ of the transitions between bands has local peaks of 22 at 3.2 eV and 6.3 at 7.4 eV. It is already over 1 at 0.3 eV, the lowest energy that is looked at, so no onset is given. A clear window, in which it stays under 1 just above the plasmon, is looked for only where the plasmon lies under 5 eV.", "At 633 nm, by axis, ε is 1.1 + 18i across c and −1.4 + 19i along c. Depending on the polarisation, it reflects 51% across c and 55% along c, a contrast of 3 points by the unrounded values.", "The absorption of a small sphere of it in water has no strong, clear peak between 0.5 and 5 eV, but rises to 64 μm² per μm³ by 5 eV. The sphere's plasmon needs ε₁ near −3.5 and a small ε₂.", "From 6.27 eV to 6.92 eV, ε₁ is negative for one polarisation and positive for another, and that is the widest of several such stretches. But to count as hyperbolic it has to be larger in size than ε₂ in both, and no such range is 0.05 eV wide. Within that stretch it comes nearest at 6.43 eV, where ε is −1.9 + 5.3i across c and 1.6 + 4.3i along c.", "The remaining notes are on the crystal's structure and ground state.", "The crystal lies 48 meV per atom above another structure of this formula, one from the Materials Project in space group Fm-3m."]}, "run_times": {"this_property": ["r²SCAN single point with independent-particle optics (8 atoms, 2,048 k-points, 125 bands, k·p interpolation between the k-points, spin-polarised): 1.9 min on 16 vCPUs (Intel Xeon)."]}}